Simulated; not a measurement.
{"formula": "AgGaTe2", "space_group": "I-42d", "property": "the elastic constants, and the bulk, shear and Young's moduli, in a hybrid", "method": {"name": "small strains in a hybrid, starting from the crystal as relaxed in r²SCANh", "program": "dft", "run_in": "r²SCANh", "as_run": ["The DFT code strained the relaxed crystal in r²SCANh. Its stresses are corrected for a coarse k-mesh by runs of r²SCAN."], "in_general": "The crystal is strained slightly along each independent direction, in the hybrid that relaxed it and its own magnetic order. Each cell's atoms are relaxed on a coarse k-mesh, and r²SCAN's change of stress on a fine one corrects for that, except in a magnetic or correlated insulator, or where a strain nearly closes r²SCAN's gap. The moduli are Hill's means at 0 K. The DFT code relaxes the crystal and each strained cell's atoms, and gives the stresses. Our own scripts combine them and fit the constants."}, "notes": ["The DFT code strained the relaxed crystal in r²SCANh. Its stresses are corrected for a coarse k-mesh by runs of r²SCAN."], "structure": {"cell": {"a": 6.361, "c": 12.084}, "sites": [["Ag", "4a", 0, 0, 0], ["Ga", "4b", 0, 0, 0.5], ["Te", "8d", 0.2709, 0.25, 0.125]], "relaxed_in": "r²SCANh", "starting_structure": "a measured one from the Crystallography Open Database"}, "values": {"bulk_modulus_in_GPa": 47, "shear_modulus_in_GPa": 18, "Young's_modulus_in_GPa": 49}, "notes_on_the_results": {"notes": ["Elastic constants in GPa (atoms relaxed under strains of about 1%, x along a and y in the plane of a and b): C₁₁ = 63.9, C₁₂ = 38.2, C₁₃ = 39.8, C₃₃ = 60.1, C₄₄ = 24.7, C₆₆ = 25.3.", "A polycrystal, by Hill's mean: bulk modulus 47.0 GPa, shear modulus 18.3 GPa, Young's modulus 48.7 GPa, Poisson's ratio 0.33.", "Held at the hybrid's lattice and not its own, and with its atoms relaxed, r²SCAN gives a bulk modulus of 47.3 GPa and a shear modulus of 17.8 GPa."]}, "run_times": {"this_calculation": ["r²SCAN relaxation in a fixed cell for the elastic constants, 5 runs (8 atoms, 245 k-points): from 32 s (3 steps) to 60 s (5 steps) on 16 vCPUs, summing to 4.2 min.", "r²SCANh relaxation in a fixed cell for the elastic constants, 4 runs (8 atoms, 32 k-points): from 1.9 min (1 step) to 4.2 min (3 steps) on 16 vCPUs (AMD EPYC), summing to 11 min.", "r²SCAN single point for the elastic constants, 8 runs (8 atoms): from 7 s (32 k-points) to 62 s (245 k-points) on 4 vCPUs, summing to 3.7 min.", "Together these used 4.2 vCPU-hours."]}}